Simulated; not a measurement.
{"series": "Loss of a proton from Ta(V) with n × silicate, at a net charge of 0", "what_changes": "the number of ligands, n", "about": "These values are gathered from the members' own records, and the series may have further members that aren't given here. A pair of members is compared in the methods that have both. The methods disagree on it if two put it in opposite orders, each by more than any stated margin, and it's otherwise too close to tell if one is within that margin. Signs are counted likewise. A percentage is null where the mean size is within the margin. Agreement between methods doesn't show that they're right.", "quantities": [{"quantity": "pKa, with 12 outer waters", "methods_and_checks": ["Single points in def2-TZVPD and SMD water, with any CCSD(T) in a local approximation (DLPNO) and near its basis limit, on B3LYP-D4's structures and vibrations of the lowest forms that a learned potential proposed, at 25 °C. Any CCSD(T) has ωB97M-V's outer waters. All methods share their arrangements, which scatter by about 6 kJ/mol a solute, so small differences between members may be chance. Against 183 pKa values of complexes and oxoacids that were measured, or follow from measured constants, ωB97M-V's values with 12 outer waters were 1.6 powers of ten off on average (26% of their mean size), with a mean error of −0.3. The other methods' average misses were: PBE0-D3(BJ) 2.2, r²SCAN-D4 2.6, CCSD(T) 2.1 (on 81). Between like-charged cases that differ only in the ion or the ligand, the 1548 changes were off by 55% of their measured mean size, and 90% of the 1221 of a power of ten or more had the right sign. Within one oxidation state, the 563 changes were off by 80% of their measured mean size, and 85% of the 362 of a power of ten or more had the right sign. The check of ωB97M-V, whose marks were 2 powers of ten, 50% and 85%, was missed. ", {"for": ["n = 1"], "about": "The local approximation can err more for a metal's oxo ions than for other species. On seven such reactions it was within 0.04 eV of canonical CCSD(T) for four, and off by 1.0, 2.2 and 2.3 powers of ten for the rest, the last being for HMnO₄'s pKa with no outer waters, which it puts at −2.0 against the canonical −4.3 (about 50% off)."}], "members": [{"member": "n = 1", "note": "[Ta(H₃SiO₄)(OH)₄(H₂O)] ⇌ [TaO(H₃SiO₄)(OH)₃(H₂O)]⁻ + H⁺.", "ωB97M-V": 7.3, "PBE0-D3(BJ)": 6.4, "r²SCAN-D4": 6.2}, {"member": "n = 2", "note": "[Ta(H₃SiO₄)₂(OH)₃(H₂O)] ⇌ [Ta(H₃SiO₄)₂(OH)₄]⁻ + H⁺.", "ωB97M-V": 1.8, "PBE0-D3(BJ)": 0.5, "r²SCAN-D4": 0.0}]}, {"quantity": "pKa, with no outer waters", "methods_and_checks": ["Single points in def2-TZVPD and SMD water, with any CCSD(T) in a local approximation (DLPNO) and near its basis limit, on B3LYP-D4's structures and vibrations of the lowest forms that a learned potential proposed, at 25 °C. Each species' form was chosen by ωB97M-V, allowing for outer waters, and so needn't be its lowest without them, or in another method. Against 184 pKa values of complexes and oxoacids that were measured, or follow from measured constants, ωB97M-V's values with no outer waters were 3.7 powers of ten off on average (61% of their mean size), with a mean error of −1.6. The other methods' average misses were: PBE0-D3(BJ) 3.7, r²SCAN-D4 3.6, LC-ωPBE-D3(BJ) 3.8, CCSD(T) 4.3 (on 98). Between like-charged cases that differ only in the ion or the ligand, the 1583 changes were off by 91% of their measured mean size, and 87% of the 1256 of a power of ten or more had the right sign. Within one oxidation state, the 564 changes were off by 118% of their measured mean size, and 85% of the 363 of a power of ten or more had the right sign. The check of ωB97M-V, whose marks were 2 powers of ten, 50% and 85%, was missed. ", {"for": ["n = 1"], "about": "The local approximation can err more for a metal's oxo ions than for other species. On seven such reactions it was within 0.04 eV of canonical CCSD(T) for four, and off by 1.0, 2.2 and 2.3 powers of ten for the rest, the last being for HMnO₄'s pKa with no outer waters, which it puts at −2.0 against the canonical −4.3 (about 50% off)."}], "members": [{"member": "n = 1", "note": "[Ta(H₃SiO₄)(OH)₄(H₂O)] ⇌ [TaO(H₃SiO₄)(OH)₃(H₂O)]⁻ + H⁺.", "ωB97M-V": 4.8, "PBE0-D3(BJ)": 7.1, "r²SCAN-D4": 6.2, "LC-ωPBE-D3(BJ)": 7.6}, {"member": "n = 2", "note": "[Ta(H₃SiO₄)₂(OH)₃(H₂O)] ⇌ [Ta(H₃SiO₄)₂(OH)₄]⁻ + H⁺.", "ωB97M-V": 1.5, "r²SCAN-D4": 2.9, "LC-ωPBE-D3(BJ)": 3.9}]}]}